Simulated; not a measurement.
{"formula": "Na2Cr2AsS6", "space_group": "C2/m", "property": "electric field gradients and quadrupole couplings", "method": {"name": "r²SCAN", "program": "dft", "known_error": "In our tests on 74 crystals, none a known magnet or with a U, 83 quadrupole couplings lay typically 10% from the measured ones, but small ones can be far off, and in four salts with nearly degenerate d orbitals Fe's Mössbauer splittings were mostly 1.6 to 3 times too large."}, "notes": ["The gradients are for atoms at rest. Vzz is the tensor's principal value of largest size. A coupling is the size of eQVzz/h, for the isotope's tabulated quadrupole moment Q (Stone, IAEA, INDC(NDS)-0833, 2021). A site's number counts its element's sites in the structure's order.", "The gradients are those of the magnetic state, whose order, uneven filling of the orbitals or slight distortion can give a site a gradient or an asymmetry that the structure's symmetry forbids. Where it makes a site's atoms differ, the largest is given. An NQR line leaves out the hyperfine field of that order, which would split it.", "The remaining notes are on the crystal's structure and ground state.", "r²SCAN can choose the wrong magnetic order, or give one to a crystal that really has none."], "caution": "The crystal's structure or ground state is in some doubt; see the notes after the results.", "values": {"sites": {"Na": {"Vzz_1e21_V_per_m2": -0.43, "asymmetry": 0.29, "isotope": "23Na", "quadrupole_coupling_size_MHz": 1.09, "highest_NQR_line_MHz": 0.55}, "Cr": {"Vzz_1e21_V_per_m2": 1.04, "asymmetry": 0.29, "isotope": "53Cr", "quadrupole_coupling_size_MHz": 3.77, "highest_NQR_line_MHz": 1.91}, "As": {"Vzz_1e21_V_per_m2": -2.5, "asymmetry": 0.27, "Vzz_axis": "towards a neighbouring S", "isotope": "75As", "quadrupole_coupling_size_MHz": 18.8, "highest_NQR_line_MHz": 9.5}, "S1": {"Vzz_1e21_V_per_m2": 8.22, "asymmetry": 0.28, "isotope": "33S", "quadrupole_coupling_size_MHz": 13.8, "highest_NQR_line_MHz": 6.99}, "S2": {"Vzz_1e21_V_per_m2": 7.33, "asymmetry": 0.38, "isotope": "33S", "quadrupole_coupling_size_MHz": 12.3, "highest_NQR_line_MHz": 6.29}}}, "structure": {"cell": {"a": 6.125, "b": 10.652, "c": 6.918, "beta": 106.73}, "sites": [["Na", "4g", 0, 0.1641, 0], ["Cr", "4h", 0, 0.3327, 0.5], ["As", "2c", 0, 0, 0.5], ["S", "4i", 0.2758, 0, 0.3022], ["S", "8j", 0.234, 0.1708, 0.6973]], "relaxed_in": "r²SCAN", "starting_structure": "a calculated one from the Alexandria database"}, "ground_state": {"method": "r²SCAN", "program": "dft", "energy_above_hull_meV_per_atom": 9, "magnetic_order": "ferromagnetic", "kind_of_order_is_decided_in_this_method": false}, "notes_on_the_results": {"notes": ["By Löwdin's projections, As's p orbital along the axis of Vzz holds 0.88 electrons, and the two across it 0.85 each on average. These counts move charge from anions to cations, so they compare only between sites with like neighbours, and to about 0.03 electron. In our tests an imbalance of under 0.2 electron followed the gradient poorly.", "The remaining notes are on the crystal's structure and ground state.", "The magnetic order is undecided, since the lowest states are too close to rank with confidence.", "Without a U, the gap in r²SCAN of a compound with moments on an open d shell can be several times too narrow."]}, "run_times": {"this_property": ["r²SCAN single point with electric field gradients (11 atoms, 192 k-points, spin-polarised): 31 s on 16 vCPUs (Intel Xeon).", "r²SCAN single point (11 atoms, 192 k-points, spin-polarised): 26 s on 16 vCPUs (Intel Xeon).", "Together these used 15 vCPU-minutes."]}}